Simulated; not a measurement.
{"formula": "Mg30CdZnO32", "space_group": "P4/mmm", "property": "electric field gradients and quadrupole couplings", "method": {"name": "r²SCAN", "program": "dft", "known_error": "In our tests on 74 crystals, 83 quadrupole couplings of various elements lay typically 10% from the measured ones, and within 25% four times in five, though small ones can be far off."}, "notes": ["The gradients are for atoms at rest. Vzz is the tensor's principal value of largest size. A coupling is the size of eQVzz/h, for the isotope's tabulated quadrupole moment Q (Stone, IAEA, INDC(NDS)-0833, 2021). A site's number counts its element's sites in the structure's order.", "The remaining notes are on the crystal's structure and ground state.", "The gap in r²SCAN is typically 20 to 30% too narrow, by our tests."], "structure": {"cell": {"a": 8.455, "c": 8.458}, "sites": [["Mg", "1a", 0, 0, 0], ["Mg", "1c", 0.5, 0.5, 0], ["Mg", "2e", 0, 0.5, 0.5], ["Mg", "2f", 0, 0.5, 0], ["Mg", "4j", 0.2502, 0.2502, 0], ["Mg", "4k", 0.2524, 0.2524, 0.5], ["Mg", "8s", 0.2524, 0, 0.2477], ["Mg", "8t", 0.2503, 0.5, 0.2498], ["Cd", "1b", 0, 0, 0.5], ["Zn", "1d", 0.5, 0.5, 0.5], ["O", "2g", 0, 0, 0.2364], ["O", "2h", 0.5, 0.5, 0.2463], ["O", "4i", 0, 0.5, 0.248], ["O", "4l", 0.2519, 0, 0], ["O", "4m", 0.2635, 0, 0.5], ["O", "4n", 0.2503, 0.5, 0], ["O", "4o", 0.2492, 0.5, 0.5], ["O", "8r", 0.2499, 0.2499, 0.2505]], "relaxed_in": "r²SCAN", "starting_structure": "a calculated one from the Materials Project"}, "values": {"sites": {"Mg1": {"Vzz_1e21_V_per_m2": -1.61, "asymmetry": 0.0, "isotope": "25Mg", "quadrupole_coupling_size_MHz": 7.76, "highest_NQR_line_MHz": 2.33}, "Mg2": {"Vzz_1e21_V_per_m2": -0.19, "asymmetry": 0.0, "isotope": "25Mg", "quadrupole_coupling_size_MHz": 0.916, "highest_NQR_line_MHz": 0.275}, "Mg3": {"Vzz_1e21_V_per_m2": -1.57, "asymmetry": 0.11, "isotope": "25Mg", "quadrupole_coupling_size_MHz": 7.55, "highest_NQR_line_MHz": 2.26}, "Mg4": {"Vzz_1e21_V_per_m2": 0.25, "asymmetry": 0.09, "isotope": "25Mg", "quadrupole_coupling_size_MHz": 1.2, "highest_NQR_line_MHz": 0.358}, "Mg5": {"Vzz_1e21_V_per_m2": 0.095, "asymmetry": 0.47, "isotope": "25Mg", "quadrupole_coupling_size_MHz": 0.459, "highest_NQR_line_MHz": 0.132}, "Mg6": {"Vzz_1e21_V_per_m2": 0.3, "asymmetry": 0.3, "isotope": "25Mg", "quadrupole_coupling_size_MHz": 1.45, "highest_NQR_line_MHz": 0.427}, "Mg7": {"Vzz_1e21_V_per_m2": 0.22, "asymmetry": 0.64, "isotope": "25Mg", "quadrupole_coupling_size_MHz": 1.04, "highest_NQR_line_MHz": 0.293}, "Mg8": {"Vzz_1e21_V_per_m2": -0.034, "asymmetry": 0.52, "isotope": "25Mg", "quadrupole_coupling_size_MHz": 0.164, "highest_NQR_line_MHz": 0.047}, "Cd": {"Vzz_1e21_V_per_m2": 0.154, "asymmetry": 0.0}, "Zn": {"Vzz_1e21_V_per_m2": 0.87, "asymmetry": 0.0, "Vzz_axis": "along c (towards a neighbouring O)", "isotope": "67Zn", "quadrupole_coupling_size_MHz": 2.57, "highest_NQR_line_MHz": 0.771}, "O1": {"Vzz_1e21_V_per_m2": 0.83, "asymmetry": 0.0, "isotope": "17O", "quadrupole_coupling_size_MHz": 0.516, "highest_NQR_line_MHz": 0.155}, "O2": {"Vzz_1e21_V_per_m2": 1.53, "asymmetry": 0.0, "isotope": "17O", "quadrupole_coupling_size_MHz": 0.947, "highest_NQR_line_MHz": 0.284}, "O3": {"Vzz_1e21_V_per_m2": 0.35, "asymmetry": 0.29, "isotope": "17O", "quadrupole_coupling_size_MHz": 0.216, "highest_NQR_line_MHz": 0.064}, "O4": {"Vzz_1e21_V_per_m2": 0.37, "asymmetry": 0.32, "isotope": "17O", "quadrupole_coupling_size_MHz": 0.228, "highest_NQR_line_MHz": 0.067}, "O5": {"Vzz_1e21_V_per_m2": 0.85, "asymmetry": 0.04, "isotope": "17O", "quadrupole_coupling_size_MHz": 0.529, "highest_NQR_line_MHz": 0.159}, "O6": {"Vzz_1e21_V_per_m2": -0.168, "asymmetry": 0.26, "isotope": "17O", "quadrupole_coupling_size_MHz": 0.104, "highest_NQR_line_MHz": 0.031}, "O7": {"Vzz_1e21_V_per_m2": 1.68, "asymmetry": 0.31, "isotope": "17O", "quadrupole_coupling_size_MHz": 1.04, "highest_NQR_line_MHz": 0.306}, "O8": {"Vzz_1e21_V_per_m2": 0.118, "asymmetry": 0.57, "isotope": "17O", "quadrupole_coupling_size_MHz": 0.073, "highest_NQR_line_MHz": 0.021}}}, "ground_state": {"method": "r²SCAN", "program": "dft", "energy_above_hull_meV_per_atom": 17, "magnetic_order": "none"}, "run_times": {"this_property": ["r²SCAN single point with electric field gradients (64 atoms, 5×5×5 k-mesh): 23 s on 16 vCPUs (AMD EPYC)."]}}